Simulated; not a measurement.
{"material": "amorphous SiO₂/largely crystalline HfO₂ with an oxide layer of 75% Ti and 25% C", "family": "dipole layers between amorphous silica and largely crystalline hafnia", "design": {"dopant": "Ti", "codopant": "C", "share": 25}, "added_cations_1e14_per_cm2": {"C": 1.81, "Ti": 5.44}, "method": "Learned potentials made this structure. NEP89 quenched the two films, and PET-MAD relaxed them, and then, with every mass set to 25 u, melted the middle of the stack at 5000 K, held it at 3200 K for 4.5 ps, cooled it to 1400 K in 9 ps and then to 100 K, and relaxed it. r²SCAN at 500 eV (PAW, Γ point, dipole correction) then relaxed it for up to 12 steps, towards 0.12 eV/Å. Atoms tagged 0 stayed where the potentials put them, and those tagged 2 moved as one body. The undoped stacks' and crystalline oxides' values were calculated beforehand in the DFT code, with the same PAW files. A threshold shift is the vacuum step of a blank, which is the same stack with a layer of HfO₂, less this stack's. In trials with C alone, no chain of bonds joined the silica to the hafnia in 12 of 16 cells. The shift of such a cell is that of two separate faces with the oxide between them, and not of a bonded gate stack. About half of the carbon was free CO₂.", "check_against_measurements": "This method missed its check: for six elements, differences between mean shifts were 0.32 V off, where 0.25 was allowed and predicting no change gives 0.44. That supports a large change's direction, and not its size. The other quantities are unchecked. No measured shift was compared for C. Measured with Ti alone, in other stacks: about +0.25 V for 1 nm of its oxide (Maeng et al., Applied Physics Letters 96, 082905, 2010).", "limits": "There is no silicon channel, gate metal or fixed charge, and the layer was put at the interface by hand. The potentials have no explicit long-range electrostatics. PET-MAD's energies favour large dipoles more than r²SCAN's do, so it probably exaggerates differences between layers. The slab's free faces can set its gap. The melt's height is fixed by an assumed volume for each oxide, which the added thickness mostly repeats.", "note": "This is one small glass. Its step scatters from glass to glass by 0.6 to 1.2 V, depending on the layer, so only the mean of many is a prediction. A state's shares are as the DFT code divides it among the atoms, and another division would give other shares.", "zero_of_the_shifts": "The blank only adds HfO₂ to HfO₂, which should shift nothing, yet its vacuum step lies 0.26 ± 0.05 V from that of the stack with no layer, for an unknown cause. So the zero of these shifts is unsure by about that much, and those from the blank were mostly more negative than the measured ones. This layer's mean shift is negative from the blank and positive from the stack with no layer, so the calculation doesn't show which way it moves a threshold.", "threshold_shift_of_all_cells_V": {"mean": -0.143, "standard_error": 0.059, "cells": 124, "mean_from_the_stack_with_no_layer": 0.131}, "r2SCAN": {"vacuum_step_hafnia_less_silica_eV": -1.157, "slab_gap_eV": 3.28, "highest_filled_state_shares": {"O": 0.95, "Si": 0.0, "Hf": 0.05, "Ti": 0.0, "C": 0.0}, "lowest_empty_state_shares": {"O": 0.2, "Si": 0.0, "Hf": 0.04, "Ti": 0.76, "C": 0.0}, "threshold_shift_V": -0.414, "largest_force_left_eV_per_angstrom": 0.099, "dopants": {"C": {"effective_coordination_number": 2.0, "oxygen_bond_angstrom": 1.161, "share_of_its_oxygens_on_Si": 0.0, "share_of_its_oxygens_on_Hf": 0.25}, "Ti": {"effective_coordination_number": 4.59, "oxygen_bond_angstrom": 1.894, "share_of_its_oxygens_on_Si": 0.32, "share_of_its_oxygens_on_Hf": 0.55}}, "Si_O_Si_bridges": 44, "oxygens_on_one_Si": 8, "O_O_bonds": 0}, "structure_from_the_learned_potentials": {"cell_angstrom": [10.5, 10.5, 29.0], "elements": "O Si Si O O Si Si O O Si O O O O O O Si Si O O O O O Si O O O O O Si O O Si Si Si O O O O O Si O Si O O Si O Si O O O O O O Si Si Si O Si O Si O O O O O Si Si Si O O O O O O O Hf O O Hf Hf O Hf O Hf O O Hf O O O Hf O O Hf O Hf O O Hf O O O O Hf O O O Hf Hf O O O Hf O Hf O Hf O O O Hf O Hf O Hf O O O Hf O O Hf O O Hf O Hf O O O Hf O O Ti O Ti O O Ti O O Ti O C O O O O Ti O C Ti O O O O O", "tags": "011101101001001000001100111100000101100011010011010001100011010011011000122121121211212112122221111211222212211222212111211221121211122122112122111111111111111111111111", "positions_angstrom": [[3.617, 1.126, 7.297], [0.52, 1.346, 14.256], [9.285, 1.301, 11.852], [7.459, 0.759, 9.622], [2.63, 7.328, 5.47], [7.264, 6.684, 11.494], [3.987, 0.312, 10.749], [6.095, 4.151, 5.707], [6.285, 8.52, 15.096], [1.507, 3.139, 6.093], [9.418, 0.23, 5.924], [1.84, 8.1, 9.94], [2.141, 4.634, 5.854], [0.182, 6.115, 5.916], [6.137, 3.008, 10.09], [10.441, 2.784, 5.761], [6.279, 2.517, 5.898], [1.749, 6.162, 6.246], [7.219, 9.412, 6.776], [8.988, 1.961, 7.847], [3.202, 0.402, 12.154], [0.156, 6.388, 10.882], [2.459, 2.173, 5.196], [8.832, 9.543, 6.877], [7.844, 2.071, 11.854], [4.176, 9.228, 10.314], [0.393, 8.716, 12.11], [2.387, 7.118, 12.404], [9.32, 8.074, 6.481], [2.61, 7.685, 8.566], [4.846, 8.746, 6.237], [6.202, 2.205, 7.496], [6.778, 5.261, 6.698], [9.828, 9.27, 13.181], [9.443, 6.507, 6.852], [9.883, 1.272, 10.327], [8.903, 10.313, 12.362], [1.699, 2.822, 7.688], [9.465, 6.393, 8.484], [7.808, 2.2, 5.446], [2.521, 7.566, 13.997], [5.726, 7.026, 11.014], [3.26, 8.761, 6.014], [10.396, 1.94, 12.865], [5.09, 1.649, 5.181], [9.194, 1.832, 6.222], [3.216, 1.352, 9.722], [1.216, 7.554, 11.338], [9.324, 9.931, 8.375], [8.075, 5.432, 10.724], [3.969, 6.852, 8.88], [2.619, 8.9, 7.491], [6.53, 4.688, 8.198], [0.072, 10.233, 14.311], [6.725, 1.663, 10.74], [3.077, 2.262, 8.324], [6.088, 8.315, 7.143], [6.265, 6.781, 6.653], [9.216, 6.477, 10.103], [2.128, 1.412, 14.432], [3.602, 1.123, 5.666], [5.465, 0.806, 11.226], [8.343, 5.433, 6.353], [1.749, 6.509, 7.854], [8.352, 7.748, 10.78], [1.029, 7.396, 14.592], [5.746, 3.326, 8.575], [8.961, 0.862, 9.044], [4.943, 7.835, 9.855], [5.972, 8.356, 8.776], [3.092, 10.142, 5.163], [4.138, 3.494, 8.424], [7.979, 10.026, 16.435], [0.198, 7.878, 21.813], [0.247, 9.629, 23.768], [9.193, 9.636, 20.017], [1.613, 9.627, 22.293], [1.937, 7.933, 18.754], [8.987, 0.928, 18.215], [6.861, 2.62, 22.312], [0.089, 7.991, 19.67], [5.45, 0.875, 21.823], [7.796, 2.667, 18.506], [4.072, 2.581, 20.04], [9.453, 4.371, 23.404], [3.013, 9.127, 14.125], [8.305, 9.625, 23.833], [10.277, 4.53, 19.635], [1.255, 4.23, 18.363], [7.973, 4.37, 22.025], [1.138, 6.369, 17.006], [6.861, 6.121, 22.311], [3.048, 9.625, 23.827], [8.307, 6.125, 23.833], [1.612, 2.626, 22.29], [6.589, 9.664, 20.141], [5.29, 7.747, 19.644], [3.735, 4.268, 18.192], [8.889, 6.745, 16.258], [6.865, 9.622, 22.307], [1.308, 9.859, 20.079], [4.094, 9.453, 19.576], [5.491, 2.621, 23.784], [5.446, 4.37, 21.825], [1.611, 6.127, 22.293], [2.727, 7.878, 22.009], [8.94, 4.291, 18.023], [7.976, 7.872, 22.02], [9.451, 7.873, 23.403], [5.164, 4.386, 19.706], [6.598, 6.07, 20.028], [5.447, 7.866, 21.824], [8.306, 2.62, 23.837], [9.454, 0.874, 23.402], [5.492, 6.119, 23.784], [2.46, 9.802, 18.205], [0.196, 4.376, 21.812], [5.121, 0.761, 19.656], [1.053, 0.947, 18.053], [9.304, 6.392, 19.339], [0.249, 2.626, 23.769], [2.582, 2.642, 18.654], [6.589, 2.547, 20.108], [4.194, 4.374, 23.405], [5.491, 9.623, 23.774], [2.538, 5.959, 18.533], [1.208, 6.065, 20.179], [2.73, 0.875, 22.007], [9.262, 2.723, 19.961], [4.195, 7.874, 23.405], [4.014, 6.109, 20.067], [6.956, 8.002, 18.275], [10.38, 0.936, 19.793], [2.726, 4.379, 22.009], [0.247, 6.125, 23.77], [10.037, 0.072, 16.621], [0.201, 0.88, 21.811], [4.196, 0.873, 23.404], [10.283, 1.812, 15.602], [1.341, 2.465, 20.219], [7.978, 0.873, 22.017], [7.72, 5.991, 17.946], [3.049, 2.626, 23.82], [3.049, 6.128, 23.824], [7.614, 7.223, 14.809], [1.221, 9.332, 16.558], [6.041, 10.185, 16.128], [9.569, 4.793, 14.182], [6.45, 6.256, 16.109], [3.501, 0.312, 13.931], [4.355, 6.979, 17.802], [9.735, 8.73, 17.846], [4.932, 7.414, 16.11], [6.47, 3.652, 14.307], [6.908, 3.102, 15.209], [4.588, 9.266, 16.756], [5.16, 0.631, 14.827], [3.681, 6.83, 14.898], [8.987, 8.28, 14.107], [0.196, 7.551, 16.243], [7.226, 6.557, 13.111], [0.207, 4.598, 14.093], [7.886, 9.636, 18.606], [1.34, 4.375, 14.003], [3.656, 0.999, 18.116], [6.484, 4.288, 18.149], [7.358, 2.522, 16.119], [6.419, 0.665, 18.05]]}, "structure_after_r2SCAN": {"cell_angstrom": [10.5, 10.5, 29.0], "elements": "O Si Si O O Si Si O O Si O O O O O O Si Si O O O O O Si O O O O O Si O O Si Si Si O O O O O Si O Si O O Si O Si O O O O O O Si Si Si O Si O Si O O O O O Si Si Si O O O O O O O Hf O O Hf Hf O Hf O Hf O O Hf O O O Hf O O Hf O Hf O O Hf O O O O Hf O O O Hf Hf O O O Hf O Hf O Hf O O O Hf O Hf O Hf O O O Hf O O Hf O O Hf O Hf O O O Hf O O Ti O Ti O O Ti O O Ti O C O O O O Ti O C Ti O O O O O", "tags": "011101101001001000001100111100000101100011010011010001100011010011011000122121121211212112122221111211222212211222212111211221121211122122112122111111111111111111111111", "positions_angstrom": [[3.617, 1.126, 7.297], [0.301, 1.118, 14.235], [9.149, 1.149, 11.83], [7.384, 0.732, 9.577], [2.63, 7.328, 5.47], [7.197, 6.486, 11.394], [3.888, 0.263, 10.712], [6.095, 4.151, 5.707], [5.979, 8.132, 14.787], [1.507, 3.139, 6.093], [9.418, 0.23, 5.924], [1.741, 8.091, 9.871], [2.141, 4.634, 5.854], [0.182, 6.115, 5.916], [6.098, 2.975, 10.091], [10.441, 2.784, 5.761], [6.279, 2.517, 5.898], [1.749, 6.162, 6.246], [7.219, 9.412, 6.776], [8.988, 1.961, 7.847], [3.022, 0.281, 12.068], [0.12, 6.208, 10.8], [2.459, 2.173, 5.196], [8.832, 9.543, 6.877], [7.722, 1.932, 11.873], [4.117, 9.179, 10.281], [0.264, 8.541, 11.999], [2.332, 6.932, 12.176], [9.32, 8.074, 6.481], [2.61, 7.685, 8.566], [4.846, 8.746, 6.237], [6.202, 2.205, 7.496], [6.778, 5.261, 6.698], [9.647, 9.036, 13.04], [9.443, 6.507, 6.852], [9.79, 1.223, 10.334], [8.751, 10.132, 12.25], [1.699, 2.822, 7.688], [9.465, 6.393, 8.484], [7.808, 2.2, 5.446], [2.326, 7.285, 13.777], [5.691, 6.949, 10.96], [3.26, 8.761, 6.014], [10.248, 1.763, 12.854], [5.09, 1.649, 5.181], [9.194, 1.832, 6.222], [3.159, 1.337, 9.702], [1.125, 7.425, 11.207], [9.324, 9.931, 8.375], [8.011, 5.278, 10.575], [3.969, 6.852, 8.88], [2.619, 8.9, 7.491], [6.53, 4.688, 8.198], [-0.115, 9.997, 14.175], [6.629, 1.597, 10.719], [3.077, 2.262, 8.324], [6.088, 8.315, 7.143], [6.265, 6.781, 6.653], [9.174, 6.346, 10.07], [1.899, 1.167, 14.462], [3.602, 1.123, 5.666], [5.356, 0.758, 11.198], [8.343, 5.433, 6.353], [1.749, 6.509, 7.854], [8.318, 7.583, 10.811], [0.817, 7.012, 14.263], [5.746, 3.326, 8.575], [8.902, 0.849, 9.028], [4.933, 7.819, 9.837], [5.972, 8.356, 8.776], [3.092, 10.142, 5.163], [4.138, 3.494, 8.424], [7.637, 9.554, 16.13], [-0.279, 7.383, 21.465], [-0.23, 9.134, 23.42], [8.745, 9.132, 19.724], [1.136, 9.132, 21.945], [1.516, 7.427, 18.454], [8.549, 0.43, 17.919], [6.385, 2.125, 21.964], [-0.34, 7.479, 19.337], [4.973, 0.38, 21.475], [7.363, 2.177, 18.162], [3.607, 2.1, 19.701], [8.976, 3.876, 23.056], [2.739, 8.855, 13.975], [7.828, 9.13, 23.486], [9.86, 4.013, 19.285], [0.827, 3.745, 17.998], [7.496, 3.875, 21.677], [0.831, 5.89, 16.608], [6.384, 5.626, 21.963], [2.571, 9.13, 23.48], [7.83, 5.63, 23.485], [1.135, 2.131, 21.943], [6.144, 9.196, 19.792], [4.86, 7.266, 19.301], [3.311, 3.778, 17.846], [8.595, 6.297, 15.992], [6.388, 9.127, 21.959], [0.855, 9.356, 19.761], [3.664, 8.966, 19.26], [5.014, 2.126, 23.436], [4.969, 3.875, 21.477], [1.134, 5.632, 21.945], [2.251, 7.382, 21.661], [8.52, 3.797, 17.686], [7.499, 7.377, 21.672], [8.975, 7.378, 23.055], [4.723, 3.896, 19.353], [6.165, 5.582, 19.667], [4.97, 7.371, 21.477], [7.829, 2.125, 23.489], [8.977, 0.379, 23.054], [5.015, 5.624, 23.436], [2.026, 9.303, 17.949], [-0.281, 3.881, 21.464], [4.688, 0.295, 19.307], [0.631, 0.426, 17.763], [8.885, 5.894, 19.011], [-0.228, 2.131, 23.421], [2.149, 2.158, 18.304], [6.124, 2.049, 19.751], [3.718, 3.879, 23.058], [5.014, 9.128, 23.426], [2.118, 5.465, 18.187], [0.768, 5.557, 19.829], [2.253, 0.38, 21.659], [8.799, 2.233, 19.626], [3.718, 7.378, 23.058], [3.584, 5.619, 19.723], [6.563, 7.53, 17.947], [9.93, 0.458, 19.468], [2.249, 3.884, 21.662], [-0.229, 5.63, 23.422], [9.674, -0.406, 16.337], [-0.276, 0.385, 21.464], [3.719, 0.378, 23.056], [9.962, 1.476, 15.544], [0.869, 2.006, 19.86], [7.502, 0.378, 21.669], [7.314, 5.488, 17.652], [2.572, 2.131, 23.472], [2.572, 5.633, 23.477], [7.382, 6.909, 14.641], [0.856, 8.821, 16.274], [5.742, 9.778, 15.856], [9.491, 4.553, 13.78], [6.172, 5.856, 15.823], [3.225, 0.057, 13.84], [3.965, 6.52, 17.488], [9.361, 8.282, 17.547], [4.664, 7.013, 15.855], [5.969, 3.281, 14.003], [6.486, 2.715, 14.857], [4.318, 8.825, 16.484], [4.886, 0.331, 14.62], [3.452, 6.472, 14.618], [8.839, 8.032, 14.004], [-0.11, 7.102, 15.874], [7.131, 6.196, 12.976], [0.129, 4.323, 13.815], [7.492, 9.15, 18.315], [1.261, 4.066, 13.85], [3.224, 0.5, 17.794], [6.056, 3.799, 17.803], [7.026, 2.12, 15.714], [6.013, 0.231, 17.704]]}, "run_times": ["melt and quench of 2 cells with the learned potential PET-MAD, 64 runs (168 atoms): 2,254 to 6,858 s each on 4 vCPUs (AMD EPYC, Intel Xeon).", "r²SCAN relaxation, 124 runs (168 atoms): 97 to 1,110 s each on 16 vCPUs (AMD EPYC, Intel Xeon).", "HSE06 single point, 4 runs (168 atoms): 434 to 783 s each on 16 vCPUs (AMD EPYC, Intel Xeon)."]}